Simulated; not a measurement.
{"fragment": "Co(acac)2", "formula": "CoC10H14O4", "covered_by": "CH3*, 8 in the cell, or 5.1 a nm²", "abbreviations": {"acac": "acetylacetonate, C5H7O2"}, "face": "CoSi(100)", "about": "Part of a network of reactions for the thermal atomic layer deposition of CoSi on itself. The slab was cut from the crystal at rev-vdW-DF2's lattice (a = 4.419 Å), and is 7.5 Å thick, with its lowest 50% of atoms held and Co and Si outermost. In rev-vdW-DF2 it had the lowest surface energy, by only 1 to 3%, of 29 endings of 6 low-index faces that aren't polar, each in its smallest cell, at chemical potentials midway between those of the film's equilibria with its two neighbouring solids. In rev-vdW-DF2's tests of this slab with Cl, CO and an adatom, a finer k-mesh than the energies' moved an energy of adsorption by up to 0.008 eV (0.5%), a wider cell (where the site was the same) by 0.005 eV (0.3%), and more held layers by 0.01 eV (0.7%), where the percentages are of those energies' mean size. The clean slab has no moment in rev-vdW-DF2, but r²SCAN+rVV10 has a magnetic state that is 20 meV an atom lower, which isn't used.", "method": "Plane-wave PAW DFT in our DFT code. rev-vdW-DF2 made the structures and vibrations, from starts that learned potentials proposed, and r²SCAN+rVV10, optB88-vdW and RPBE are single points on those structures. optB88-vdW is close kin to rev-vdW-DF2, so their agreement shows little. RPBE has no dispersion, so it binds large fragments too weakly, to the slab and to each other. A star marks what is adsorbed. Energies are electronic, with no zero-point energy unless they say so. PET-MAD ran with D3 dispersion. The slab is Co64Si64, with its lowest 64 atoms held, in a cell of 1.56 nm² by 27.5 Å, with a dipole correction. Its k-mesh is 2×2 shifted for structures and 2×2 shifted for energies, which are extrapolated from a Gaussian smearing of 0.2 eV. Each energy had a search for lower electronic states. rev-vdW-DF2's also tested for a magnet, and the other methods have spin only where it found one. In a bond or a structure the slab's atoms are marked (s) and the layer's (l), and z is from the slab's highest atom under the layer alone. Atoms count as bonded within 1.22 times the sum of their covalent radii plus 0.1 Å, and hollows of different stacking aren't told apart. Wavenumbers are with the slab held still, so by the reduced mass the stretch of a bond to one of its atoms is too low, by up to about half where that atom is much the lighter. The layer is held still too, so the stretch of a heavy atom's bond to one of its light atoms can be several times too low. The layer's copies are spectators, and whatever the equation names is added to them. Every structure has that same count, which stay whole on the slab but are arranged anew, and its energy is taken against the layer alone, as its own search arranged it, which needn't be the lowest way. What is added can squeeze the spectators into the rest of a small cell, which can cost more than on a wide face at this coverage. Only a metal atom that is added, bare or in a complex, may bond to spectators, and not if one of its ligands is their like. Any other bond to one counts as another species, and so as another step. Whether such a layer would form, or last at a process's temperature, isn't tested here.", "the_layer_alone_in_rev-vdW-DF2": {"copies_by_their_bonds": {"C to 1 Co and 1 Si; H to 1 Co": 8}}, "known_errors": ["Against 9 binding energies of H, O and small molecules on Ru, Rh and Ir, derived from measurements, the mean absolute error was 0.33 eV (29% of the mean size) in rev-vdW-DF2, 0.49 (43%) in r²SCAN+rVV10, 0.33 (29%) in optB88-vdW and 0.29 (25%) in RPBE. In rev-vdW-DF2, all of them were too strong. RPBE's error is mostly that of NH₃ and two alkanes, which it binds too weakly or not at all. In rev-vdW-DF2, 7 differences between them of over 0.2 eV (0.61 on average) were 25% off, and 100% had the right sign. So rev-vdW-DF2 missed our pass mark (0.2 eV and 25%, with differences under 50% off and 85% right in sign). Trends between faces are barely tested. No measured case had a halogen, a precursor or a large ligand, or was on Mo or a compound.", "In all 26 whole reactions that were checked against tabulated enthalpies (of metal halides, carbonyls and RuO₄), all four methods put the way from the gaseous precursor to the film too far uphill, by a mean 1.6 to 1.9 eV a molecule (47% to 57% of the mean size). Their spread doesn't show this error, and how it's shared among the steps is unknown.", "That check is of clean faces. Among spectators only two values were checked, water's binding among O on Ru and CO's barrier to burning among O on Rh (with 0.44 of a layer, against the measured 0.5), and the mean absolute error was 0.18 eV (20% of the mean size) in rev-vdW-DF2, 0.33 (37%) in r²SCAN+rVV10, 0.18 (21%) in optB88-vdW and 0.27 (30%) in RPBE. These are too few for a pass.", "A lower arrangement may exist. A fragment that is no step's reactant has seldom had such a start.", "Of 161 random states and tops on covered faces, a search twice as long from another seed found one lower by over 0.1 eV for 29 (18%), by 1.12 eV at most, and only a higher one for 25. It found one for 1 of the 2 that had none.", "In 14 random cases with no spin in the narrower cells, VASP's r²SCAN+rVV10 gave the saddles' heights over their two ends within 0.008 eV of this program's on average (1.0% of their mean size), and 0.04 eV at worst."], "search": "The learned potential PET-MAD relaxed 56 starts, and then 64 changes to the lowest. The starts brought the free molecule down onto the layer or into a hole in it, or took its poses from the clean face, so a lower form may lie behind a barrier. Another learned potential relaxed the lowest again. DFT relaxed 5 of the proposed structures.", "reaction": "Co(acac)2(g) → Co(acac)2*", "its_energy_eV": {"covered": {"rev-vdW-DF2": -0.71, "signs": "differ, but only by RPBE's"}, "clean": {"rev-vdW-DF2": -2.9, "optB88-vdW": -3.03, "RPBE": -0.23}}, "rise_from_the_clean_face_eV": {"rev-vdW-DF2": 2.19, "signs": "agree"}, "in_rev-vdW-DF2": {"bonded": "it lies clear of the slab", "bonded_on_the_clean_face": "Co to 1 Co and 1 Si; O to 1 Co; C to 1 Co", "bonds_to_the_slab_Å": "none, and the nearest contact is 3.90 Å", "own_bonds_Å": {"C2–C6": 1.5, "Co1–O7": 1.84, "C6–O7": 1.29, "C6–C8": 1.4, "C8–C10": 1.4, "C10–C11": 1.5, "Co1–O15": 1.84, "C10–O15": 1.29, "C16–C20": 1.5, "Co1–O21": 1.84, "C20–O21": 1.29, "C20–C22": 1.4, "C22–C24": 1.4, "C24–C25": 1.5, "Co1–O29": 1.84, "C24–O29": 1.29}, "bader_charge_e": -0.05, "bader_charges_e": {"Co1": 1.13, "C2": 0.02, "C6": 0.72, "O7": -1.08, "C8": -0.05, "C10": 0.72, "C11": 0.02, "O15": -1.08, "C16": 0.02, "C20": 0.72, "O21": -1.08, "C22": -0.05, "C24": 0.72, "C25": 0.02, "O29": -1.08}, "work_function_eV": {"the_layer_alone": 3.96, "with_it": 4.01}, "moment_of_the_cell_μB": 0.95, "wavenumbers_cm-1": "25 33 39 43 52 59 67 81 90 94 113 128 141 152 163 181 185 187 218 262 267 275 314 355 375 410 450 465 480 527 529 608 647 657 677 684 701 767 776 931 937 939 941 1002 1002 1004 1007 1014 1015 1017 1022 1167 1172 1277 1280 1342 1345 1346 1347 1349 1381 1412 1415 1417 1418 1423 1425 1433 1438 1501 1507 1514 1517 2931 2940 2942 2946 2998 2998 3001 3003 3038 3041 3044 3045 3102 3104", "to_the_nearest_spectators_Å": ["H18–H(l) 2.40", "H18–H(l) 2.56", "O7–H(l) 2.57"], "structure_Å": "Co1 0.00 0.00 4.78; C2 -2.05 -3.59 4.60; H3 -2.82 -3.34 5.35; H4 -2.52 -3.45 3.61; H5 -1.77 -4.65 4.72; C6 -0.88 -2.67 4.74; O7 -1.16 -1.42 4.63; C8 0.42 -3.16 4.96; H9 0.56 -4.24 5.03; C10 1.54 -2.33 5.02; C11 2.92 -2.92 5.12; H12 2.90 -3.99 5.34; H13 3.50 -2.39 5.89; H14 3.46 -2.77 4.16; O15 1.50 -1.05 4.95; C16 -2.93 2.89 4.35; H17 -3.70 2.32 4.90; H18 -3.15 2.77 3.27; H19 -3.00 3.96 4.60; C20 -1.57 2.32 4.64; O21 -1.50 1.04 4.57; C22 -0.48 3.16 4.90; H23 -0.65 4.24 4.95; C24 0.82 2.67 5.05; C25 1.98 3.61 5.26; H26 2.70 3.49 4.44; H27 1.66 4.66 5.30; H28 2.50 3.35 6.19; O29 1.14 1.42 5.00; H(l) -5.34 2.40 2.38; H(l) -3.85 4.94 2.12; H(l) -2.22 -0.70 2.40"}, "notes": ["Each method takes the free molecule at its own lowest spin, with 1 unpaired electron in rev-vdW-DF2, but 3 in r²SCAN+rVV10. On the surface they all began from rev-vdW-DF2's spin, so one that favours another may bind it too weakly, by up to several tenths of an eV.", "Co(acac)2* is bound differently on the clean face (Co to 1 Co and 1 Si; O to 1 Co; C to 1 Co), so the two faces' values are of unlike states."], "notes_on_the_results": {"doubts": ["Co(acac)2* has a moment, but r²SCAN+rVV10 would make the whole slab a magnet. So that method ran without spin, and its energy includes rev-vdW-DF2's change with spin, of -0.31 eV."]}, "run_times": ["a search for a fragment's layers with the learned potential PET-MAD (224 atoms): 8,632 s on 16 vCPUs (AMD EPYC).", "anneals by molecular dynamics, and relaxations with a learned potential, and not DFT (160 atoms): 104 s on one shared H100.", "relaxations with a learned potential, and not DFT, 2 runs (160 to 189 atoms): 1 to 6 s each on one shared H100.", "rev-vdW-DF2 relaxation of a slab in our DFT code, 9 runs (160 to 189 atoms): 235 to 2,042 s each on 16 vCPUs (AMD EPYC, Intel Xeon).", "rev-vdW-DF2 single point on a slab in our DFT code, with a search for lower electronic states, 8 runs (160 to 189 atoms): 126 to 5,183 s each on 16 vCPUs (AMD EPYC, Intel Xeon).", "a search for a fragment's poses with the learned potential PET-MAD (157 atoms): 4,146 s on 16 vCPUs (AMD EPYC).", "a search for a fragment's poses among spectators with the learned potential PET-MAD (189 atoms): 2,910 s on 16 vCPUs (AMD EPYC).", "r²SCAN+rVV10 single point on a slab in our DFT code, with a search for lower electronic states, 3 runs (160 to 189 atoms): 386 to 1,220 s each on 16 vCPUs (AMD EPYC, Intel Xeon).", "optB88-vdW single point on a slab in our DFT code, with a search for lower electronic states, 3 runs (160 to 189 atoms): 58 to 4,363 s each on 16 vCPUs (AMD EPYC, Intel Xeon).", "RPBE single point on a slab in our DFT code, with a search for lower electronic states, 3 runs (160 to 189 atoms): 51 to 1,122 s each on 16 vCPUs (AMD EPYC).", "rev-vdW-DF2 force constants of an adsorbate by finite differences in our DFT code, 5 runs (189 atoms): 1,612 to 5,320 s each on 16 vCPUs (AMD EPYC, Intel Xeon).", "rev-vdW-DF2 relaxation with a molecule's height held in our DFT code, with the learned potential PET-MAD choosing the steps, 2 runs (189 atoms): 1,482 to 5,996 s each on 16 vCPUs (AMD EPYC, Intel Xeon)."]}